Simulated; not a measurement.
{"material": "amorphous Hf₀.₈P₀.₂O₂.₁ on GaN", "family": "amorphous insulators on GaN and silicon carbide", "design": {"channel": "GaN", "host": "Hf", "guest": "P", "share": 0.2, "nitrogen": 0}, "what": "one periodic stack of amorphous Hf₀.₈P₀.₂O₂.₁ and GaN(0001), with two interfaces", "formula": "Ga120Hf24H18N120O72P6", "method": "Quenched from the melt with the learned potential PET-MAD, and partly relaxed in r²SCAN with the channel's inner planes held. The barriers use this stack's line-up, HSE06 edges for the channel, and dielectric-dependent PBE0 edges for the vibrating glass. The channel is two mirrored halves, whose backs are capped with hydrogen and face each other across a gap.", "check_against_measurements": {"summary": "Barriers for holes were compared with 18 photoemission values from three groups, mostly of simple oxides on GaN. A change of insulator within one group's values was 0.63 eV off, against 1.03 eV for predicting no change, but among the metal oxides alone it was hardly better than predicting no change. Barriers for electrons failed the same check (1.6 eV off, no better than no change), and oxynitrides, the interface's own dipole and the other properties are unchecked.", "properties": {"barrier for holes": {"bar": "missed, with an error in a change of 0.63 eV, where 0.5 was allowed and predicting no change gives 1.03", "least_change_taken_as_resolved": "0.65 eV"}}, "failed": {"barrier for electrons": "an error in a change of 1.63 eV, against a bar of 0.50 and 1.60 for predicting no change"}}, "known_limit": "Against 12 measured cases on GaN and SiC, ten of this method's conduction edges were within about 0.8 eV, as often high as low. MgO's was about 3 eV too low, and that of an oxide of Al and Ti 1.5 eV too high. So a change in the barrier for electrons between insulators was no better than predicting none.", "caveats": ["By our own rule, a cell is partly crystallised if its cations' strongest Bragg peak is over half a perfect crystal's. Glassy ones have 0.15 to 0.4 of it, and some lie between.", "The hybrid's gaps of these glasses can miss those of real films by about 2 eV either way. Silica's is 9.9 eV against a measured 8.9 (Afanas'ev and Stesmans, 2000), and MgO's barriers on GaN are 2.3 eV for holes and 0.1 for electrons, against a measured 1.2 and 2.8 (Supardan and colleagues, 2019)."], "against_photoemission": "This very pair wasn't compared. In the check's HfO₂ on GaN, the barrier for holes is 0.31 eV above the median of 2 series of measurements (whose values span 1.3 eV). This design may miss by another amount.", "quench_ps": 13.8, "partly_crystallised": false, "strongest_bragg_peak_of_the_cations": 0.238, "barriers_ev": {"electrons": 2.563, "holes": 1.239}, "r2scan_gap_at_one_k_point_ev": 2.342, "largest_force_left_ev_angstrom": 0.094, "structure_from_learned_potential": {"lattice_angstrom": [[9.567, 5.524, 0.0], [-9.567, 5.524, 0.0], [0.0, 0.0, 44.153]], "sites_fractional": [["Ga", 0.0015, 0.5003, 0.6347], ["Ga", 0.1658, 0.837, 0.636], ["Ga", 0.995, 0.9961, 0.636], ["Ga", 0.1668, 0.3322, 0.6328], ["Ga", 0.3306, 0.6642, 0.6327], ["Ga", 0.3378, 0.169, 0.6369], ["Ga", 0.5094, 0.5098, 0.6376], ["Ga", 0.666, 0.8393, 0.6342], ["Ga", 0.4959, 0.0005, 0.6339], ["Ga", 0.6696, 0.3321, 0.6358], ["Ga", 0.8353, 0.6699, 0.6348], ["Ga", 0.8309, 0.1663, 0.6364], ["N", 0.1663, 0.6695, 0.6207], ["N", 0.3306, 0.0032, 0.6204], ["N", 0.1672, 0.1642, 0.6226], ["N", 0.3391, 0.5003, 0.6209], ["N", 0.4951, 0.8314, 0.6199], ["N", 0.5037, 0.3396, 0.6229], ["N", 0.6694, 0.6723, 0.6209], ["N", 0.8343, 0.0034, 0.6203], ["N", 0.6654, 0.1639, 0.6202], ["N", 0.8359, 0.5026, 0.6215], ["N", 0.9984, 0.8338, 0.6202], ["N", 0.9982, 0.332, 0.6205], ["Ga", 0.1664, 0.6676, 0.5765], ["Ga", 0.3326, 0.0004, 0.5766], ["Ga", 0.1668, 0.1652, 0.5772], ["Ga", 0.3353, 0.5003, 0.5764], ["Ga", 0.4996, 0.8334, 0.5761], ["Ga", 0.5005, 0.3344, 0.5776], ["Ga", 0.6669, 0.6673, 0.5767], ["Ga", 0.8339, 0.0009, 0.5766], ["Ga", 0.6669, 0.1661, 0.5766], ["Ga", 0.8337, 0.5004, 0.5769], ["Ga", 0.9997, 0.8334, 0.5766], ["Ga", 0.9987, 0.3325, 0.5765], ["N", 0.0, 0.5, 0.5621], ["N", 0.1667, 0.8333, 0.5621], ["N", 0.0, 0.0, 0.5621], ["N", 0.1667, 0.3333, 0.5621], ["N", 0.3333, 0.6667, 0.5621], ["N", 0.3333, 0.1667, 0.5621], ["N", 0.5, 0.5, 0.5621], ["N", 0.6667, 0.8333, 0.5621], ["N", 0.5, 0.0, 0.5621], ["N", 0.6667, 0.3333, 0.5621], ["N", 0.8333, 0.6667, 0.5621], ["N", 0.8333, 0.1667, 0.5621], ["Ga", 0.0, 0.5, 0.5178], ["Ga", 0.1667, 0.8333, 0.5178], ["Ga", 0.0, 0.0, 0.5178], ["Ga", 0.1667, 0.3333, 0.5178], ["Ga", 0.3333, 0.6667, 0.5178], ["Ga", 0.3333, 0.1667, 0.5178], ["Ga", 0.5, 0.5, 0.5178], ["Ga", 0.6667, 0.8333, 0.5178], ["Ga", 0.5, 0.0, 0.5178], ["Ga", 0.6667, 0.3333, 0.5178], ["Ga", 0.8333, 0.6667, 0.5178], ["Ga", 0.8333, 0.1667, 0.5178], ["N", 0.1667, 0.6667, 0.5033], ["N", 0.3333, 1.0, 0.5033], ["N", 0.1667, 0.1667, 0.5033], ["N", 0.3333, 0.5, 0.5033], ["N", 0.5, 0.8333, 0.5033], ["N", 0.5, 0.3333, 0.5033], ["N", 0.6667, 0.6667, 0.5033], ["N", 0.8333, 1.0, 0.5033], ["N", 0.6667, 0.1667, 0.5033], ["N", 0.8333, 0.5, 0.5033], ["N", 0.0, 0.8333, 0.5033], ["N", 1.0, 0.3333, 0.5033], ["Ga", 0.1667, 0.6667, 0.459], ["Ga", 0.3333, 1.0, 0.459], ["Ga", 0.1667, 0.1667, 0.459], ["Ga", 0.3333, 0.5, 0.459], ["Ga", 0.5, 0.8333, 0.459], ["Ga", 0.5, 0.3333, 0.459], ["Ga", 0.6667, 0.6667, 0.459], ["Ga", 0.8333, 1.0, 0.459], ["Ga", 0.6667, 0.1667, 0.459], ["Ga", 0.8333, 0.5, 0.459], ["Ga", 0.0, 0.8333, 0.459], ["Ga", 1.0, 0.3333, 0.459], ["N", 0.0, 0.5, 0.4445], ["N", 0.1667, 0.8333, 0.4445], ["N", 0.0, 0.0, 0.4445], ["N", 0.1667, 0.3333, 0.4445], ["N", 0.3333, 0.6667, 0.4445], ["N", 0.3333, 0.1667, 0.4445], ["N", 0.5, 0.5, 0.4445], ["N", 0.6667, 0.8333, 0.4445], ["N", 0.5, 0.0, 0.4445], ["N", 0.6667, 0.3333, 0.4445], ["N", 0.8333, 0.6667, 0.4445], ["N", 0.8333, 0.1667, 0.4445], ["Ga", 0.0, 0.5, 0.4002], ["Ga", 0.1667, 0.8333, 0.4002], ["Ga", 0.0, 0.0, 0.4002], ["Ga", 0.1667, 0.3333, 0.4002], ["Ga", 0.3333, 0.6667, 0.4002], ["Ga", 0.3333, 0.1667, 0.4002], ["Ga", 0.5, 0.5, 0.4002], ["Ga", 0.6667, 0.8333, 0.4002], ["Ga", 0.5, 0.0, 0.4002], ["Ga", 0.6667, 0.3333, 0.4002], ["Ga", 0.8333, 0.6667, 0.4002], ["Ga", 0.8333, 0.1667, 0.4002], ["N", 0.1667, 0.6667, 0.3857], ["N", 0.3333, 1.0, 0.3857], ["N", 0.1667, 0.1667, 0.3857], ["N", 0.3333, 0.5, 0.3857], ["N", 0.5, 0.8333, 0.3857], ["N", 0.5, 0.3333, 0.3857], ["N", 0.6667, 0.6667, 0.3857], ["N", 0.8333, 1.0, 0.3857], ["N", 0.6667, 0.1667, 0.3857], ["N", 0.8333, 0.5, 0.3857], ["N", 0.0, 0.8333, 0.3857], ["N", 1.0, 0.3333, 0.3857], ["H", 0.3333, 1.0, 0.3626], ["H", 0.1667, 0.1667, 0.3626], ["H", 0.3333, 0.5, 0.3626], ["H", 0.5, 0.8333, 0.3626], ["H", 0.6667, 0.6667, 0.3626], ["H", 0.6667, 0.1667, 0.3626], ["H", 0.8333, 0.5, 0.3626], ["H", 0.0, 0.8333, 0.3626], ["H", 1.0, 0.3333, 0.3626], ["Ga", 0.9913, 0.491, 0.001], ["Ga", 0.1598, 0.8271, 0.9973], ["Ga", 0.0011, 0.9964, 0.9976], ["Ga", 0.1638, 0.3304, 0.0016], ["Ga", 0.3295, 0.6659, 0.0024], ["Ga", 0.3268, 0.1652, 0.9992], ["Ga", 0.5019, 0.4933, 0.9978], ["Ga", 0.6628, 0.8245, 0.0004], ["Ga", 0.5001, 0.0003, 0.0074], ["Ga", 0.6638, 0.3299, 0.0008], ["Ga", 0.8359, 0.6727, 0.0023], ["Ga", 0.8332, 0.1619, 0.9975], ["N", 0.16, 0.6615, 0.014], ["N", 0.33, 0.9966, 0.0127], ["N", 0.1633, 0.1627, 0.0154], ["N", 0.3375, 0.5011, 0.0131], ["N", 0.5014, 0.8331, 0.0157], ["N", 0.4959, 0.328, 0.0147], ["N", 0.6594, 0.6605, 0.0151], ["N", 0.8301, 0.9933, 0.0121], ["N", 0.6696, 0.1651, 0.0152], ["N", 0.8266, 0.5003, 0.0152], ["N", 0.0047, 0.8367, 0.016], ["N", 0.9946, 0.3256, 0.0155], ["Ga", 0.1648, 0.6663, 0.0585], ["Ga", 0.3304, 0.9996, 0.0587], ["Ga", 0.1658, 0.1655, 0.0588], ["Ga", 0.3346, 0.4996, 0.0583], ["Ga", 0.501, 0.8323, 0.0601], ["Ga", 0.4993, 0.333, 0.0586], ["Ga", 0.6653, 0.6652, 0.059], ["Ga", 0.8341, 0.9997, 0.0576], ["Ga", 0.6695, 0.1684, 0.0596], ["Ga", 0.8325, 0.5005, 0.059], ["Ga", 0.0011, 0.8348, 0.059], ["Ga", 0.9992, 0.332, 0.059], ["N", 0.0, 0.5, 0.0733], ["N", 0.1667, 0.8333, 0.0733], ["N", 0.0, 0.0, 0.0733], ["N", 0.1667, 0.3333, 0.0733], ["N", 0.3333, 0.6667, 0.0733], ["N", 0.3333, 0.1667, 0.0733], ["N", 0.5, 0.5, 0.0733], ["N", 0.6667, 0.8333, 0.0733], ["N", 0.5, 0.0, 0.0733], ["N", 0.6667, 0.3333, 0.0733], ["N", 0.8333, 0.6667, 0.0733], ["N", 0.8333, 0.1667, 0.0733], ["Ga", 0.0, 0.5, 0.1176], ["Ga", 0.1667, 0.8333, 0.1176], ["Ga", 0.0, 0.0, 0.1176], ["Ga", 0.1667, 0.3333, 0.1176], ["Ga", 0.3333, 0.6667, 0.1176], ["Ga", 0.3333, 0.1667, 0.1176], ["Ga", 0.5, 0.5, 0.1176], ["Ga", 0.6667, 0.8333, 0.1176], ["Ga", 0.5, 0.0, 0.1176], ["Ga", 0.6667, 0.3333, 0.1176], ["Ga", 0.8333, 0.6667, 0.1176], ["Ga", 0.8333, 0.1667, 0.1176], ["N", 0.1667, 0.6667, 0.1321], ["N", 0.3333, 1.0, 0.1321], ["N", 0.1667, 0.1667, 0.1321], ["N", 0.3333, 0.5, 0.1321], ["N", 0.5, 0.8333, 0.1321], ["N", 0.5, 0.3333, 0.1321], ["N", 0.6667, 0.6667, 0.1321], ["N", 0.8333, 1.0, 0.1321], ["N", 0.6667, 0.1667, 0.1321], ["N", 0.8333, 0.5, 0.1321], ["N", 0.0, 0.8333, 0.1321], ["N", 1.0, 0.3333, 0.1321], ["Ga", 0.1667, 0.6667, 0.1765], ["Ga", 0.3333, 1.0, 0.1765], ["Ga", 0.1667, 0.1667, 0.1765], ["Ga", 0.3333, 0.5, 0.1765], ["Ga", 0.5, 0.8333, 0.1765], ["Ga", 0.5, 0.3333, 0.1765], ["Ga", 0.6667, 0.6667, 0.1765], ["Ga", 0.8333, 1.0, 0.1765], ["Ga", 0.6667, 0.1667, 0.1765], ["Ga", 0.8333, 0.5, 0.1765], ["Ga", 0.0, 0.8333, 0.1765], ["Ga", 1.0, 0.3333, 0.1765], ["N", 0.0, 0.5, 0.191], ["N", 0.1667, 0.8333, 0.191], ["N", 0.0, 0.0, 0.191], ["N", 0.1667, 0.3333, 0.191], ["N", 0.3333, 0.6667, 0.191], ["N", 0.3333, 0.1667, 0.191], ["N", 0.5, 0.5, 0.191], ["N", 0.6667, 0.8333, 0.191], ["N", 0.5, 0.0, 0.191], ["N", 0.6667, 0.3333, 0.191], ["N", 0.8333, 0.6667, 0.191], ["N", 0.8333, 0.1667, 0.191], ["Ga", 0.0, 0.5, 0.2353], ["Ga", 0.1667, 0.8333, 0.2353], ["Ga", 0.0, 0.0, 0.2353], ["Ga", 0.1667, 0.3333, 0.2353], ["Ga", 0.3333, 0.6667, 0.2353], ["Ga", 0.3333, 0.1667, 0.2353], ["Ga", 0.5, 0.5, 0.2353], ["Ga", 0.6667, 0.8333, 0.2353], ["Ga", 0.5, 0.0, 0.2353], ["Ga", 0.6667, 0.3333, 0.2353], ["Ga", 0.8333, 0.6667, 0.2353], ["Ga", 0.8333, 0.1667, 0.2353], ["N", 0.1667, 0.6667, 0.2498], ["N", 0.3333, 1.0, 0.2498], ["N", 0.1667, 0.1667, 0.2498], ["N", 0.3333, 0.5, 0.2498], ["N", 0.5, 0.8333, 0.2498], ["N", 0.5, 0.3333, 0.2498], ["N", 0.6667, 0.6667, 0.2498], ["N", 0.8333, 1.0, 0.2498], ["N", 0.6667, 0.1667, 0.2498], ["N", 0.8333, 0.5, 0.2498], ["N", 0.0, 0.8333, 0.2498], ["N", 1.0, 0.3333, 0.2498], ["H", 0.3333, 1.0, 0.2729], ["H", 0.1667, 0.1667, 0.2729], ["H", 0.3333, 0.5, 0.2729], ["H", 0.5, 0.8333, 0.2729], ["H", 0.6667, 0.6667, 0.2729], ["H", 0.6667, 0.1667, 0.2729], ["H", 0.8333, 0.5, 0.2729], ["H", 0.0, 0.8333, 0.2729], ["H", 1.0, 0.3333, 0.2729], ["O", 0.9741, 0.7387, 0.7357], ["O", 0.5257, 0.004, 0.8504], ["Hf", 0.2592, 0.6035, 0.7561], ["Hf", 0.4849, 0.8542, 0.6991], ["O", 0.4256, 0.5663, 0.7604], ["Hf", 0.284, 0.1397, 0.8684], ["O", 0.9403, 0.4214, 0.9031], ["O", 0.9781, 0.4705, 0.8497], ["O", 0.9201, 0.1733, 0.8438], ["O", 0.6222, 0.2699, 0.9605], ["O", 0.165, 0.4672, 0.7211], ["O", 0.3489, 0.7404, 0.9632], ["O", 0.4357, 0.1318, 0.8991], ["O", 0.6492, 0.867, 0.6744], ["P", 0.1737, 0.4905, 0.6868], ["O", 0.0464, 0.498, 0.6759], ["O", 0.8318, 0.1566, 0.6786], ["O", 0.5607, 0.5704, 0.6803], ["O", 0.0085, 0.0436, 0.7326], ["O", 0.9773, 0.0906, 0.7964], ["P", 0.1559, 0.795, 0.8568], ["Hf", 0.7956, 0.3041, 0.9344], ["O", 0.4006, 0.6652, 0.9141], ["Hf", 0.3703, 0.5017, 0.883], ["Hf", 0.4883, 0.2875, 0.9308], ["O", 0.1821, 0.3918, 0.9024], ["O", 0.6781, 0.3694, 0.9044], ["O", 0.1075, 0.7237, 0.8259], ["Hf", 0.3757, 0.5159, 0.8117], ["O", 0.7223, 0.3629, 0.8455], ["Hf", 0.7786, 0.0139, 0.9154], ["O", 0.1591, 0.3299, 0.9614], ["O", 0.1295, 0.8275, 0.957], ["O", 0.5202, 0.9126, 0.924], ["O", 0.7378, 0.7795, 0.7155], ["Hf", 0.8255, 0.0029, 0.7062], ["Hf", 0.0386, 0.2055, 0.7591], ["O", 0.0475, 0.5629, 0.7735], ["O", 0.5875, 0.608, 0.8924], ["O", 0.4218, 0.4239, 0.8481], ["P", 0.3806, 0.1723, 0.7127], ["O", 0.8539, 0.6329, 0.9168], ["Hf", 0.5966, 0.1887, 0.869], ["Hf", 0.1087, 0.544, 0.8155], ["O", 0.257, 0.0359, 0.7242], ["O", 0.5924, 0.6285, 0.8138], ["Hf", 0.5134, 0.4506, 0.7548], ["O", 0.6934, 0.4762, 0.7816], ["Hf", 0.1523, 0.2076, 0.9298], ["O", 0.6423, 0.0002, 0.722], ["O", 0.2051, 0.4575, 0.845], ["O", 0.2303, 0.9515, 0.8518], ["Hf", 0.6981, 0.6551, 0.9315], ["Hf", 0.0136, 0.8571, 0.9283], ["Hf", 0.6818, 0.738, 0.8526], ["O", 0.6851, 0.5416, 0.7246], ["P", 0.9694, 0.0747, 0.8314], ["O", 0.3226, 0.1896, 0.9578], ["Hf", 0.5973, 0.429, 0.8251], ["O", 0.4576, 0.9785, 0.6744], ["O", 0.5909, 0.7713, 0.956], ["O", 0.1463, 0.0339, 0.9042], ["O", 0.8803, 0.1823, 0.7375], ["O", 0.0278, 0.0253, 0.9561], ["O", 0.3733, 0.2944, 0.7295], ["O", 0.9629, 0.9733, 0.6774], ["O", 0.3108, 0.6318, 0.6771], ["O", 0.4257, 0.3676, 0.7938], ["Hf", 0.8713, 0.5533, 0.7541], ["O", 0.4598, 0.6808, 0.8527], ["O", 0.519, 0.1845, 0.7226], ["O", 0.3092, 0.6585, 0.8008], ["O", 0.8259, 0.8578, 0.9159], ["O", 0.8694, 0.9199, 0.8387], ["O", 0.4607, 0.2232, 0.8426], ["O", 0.3474, 0.7709, 0.7329], ["O", 0.6702, 0.8904, 0.8788], ["O", 0.9219, 0.431, 0.964], ["O", 0.823, 0.6688, 0.6776], ["O", 0.5462, 0.4844, 0.9558], ["Hf", 0.7178, 0.2197, 0.7091], ["P", 0.7004, 0.644, 0.6983], ["O", 0.1372, 0.8434, 0.6759], ["O", 0.256, 0.7523, 0.8712], ["O", 0.8383, 0.7499, 0.9657], ["Hf", 0.8552, 0.5246, 0.8779], ["Hf", 0.0223, 0.336, 0.8748], ["Hf", 0.0614, 0.9005, 0.7086], ["O", 0.364, 0.1921, 0.6789], ["O", 0.7278, 0.1557, 0.8978], ["O", 0.7916, 0.1284, 0.9557], ["O", 0.0313, 0.7453, 0.8787], ["Hf", 0.4685, 0.8444, 0.8754], ["O", 0.698, 0.3158, 0.6749], ["O", 0.1607, 0.395, 0.7832], ["O", 0.3493, 0.311, 0.9027], ["P", 0.4613, 0.77, 0.94], ["O", 0.181, 0.365, 0.6742], ["O", 0.8284, 0.392, 0.7317], ["O", 0.9702, 0.1586, 0.9051], ["O", 0.1189, 0.1301, 0.8441], ["O", 0.754, 0.6012, 0.8512]]}, "structure_after_r2scan": {"lattice_angstrom": [[9.567, 5.524, 0.0], [-9.567, 5.524, 0.0], [0.0, 0.0, 44.153]], "sites_fractional": [["Ga", 0.0034, 0.5007, 0.6343], ["Ga", 0.1687, 0.8363, 0.6355], ["Ga", 0.9986, 0.9962, 0.6359], ["Ga", 0.1696, 0.3334, 0.633], ["Ga", 0.3337, 0.6652, 0.6329], ["Ga", 0.341, 0.1693, 0.6368], ["Ga", 0.5129, 0.5099, 0.6378], ["Ga", 0.6688, 0.8388, 0.6342], ["Ga", 0.498, 0.9997, 0.6342], ["Ga", 0.6735, 0.3319, 0.6367], ["Ga", 0.8383, 0.6698, 0.6347], ["Ga", 0.834, 0.166, 0.6362], ["N", 0.1693, 0.6692, 0.6203], ["N", 0.3336, 0.0036, 0.6203], ["N", 0.1705, 0.1654, 0.6226], ["N", 0.3424, 0.5011, 0.621], ["N", 0.4983, 0.8316, 0.6199], ["N", 0.5075, 0.3398, 0.6231], ["N", 0.6724, 0.6723, 0.6208], ["N", 0.8371, 0.0029, 0.6203], ["N", 0.6674, 0.1636, 0.6205], ["N", 0.8378, 0.5024, 0.6213], ["N", 0.0012, 0.8339, 0.62], ["N", 0.0008, 0.3322, 0.6203], ["Ga", 0.1668, 0.6676, 0.5764], ["Ga", 0.3331, 0.0005, 0.5767], ["Ga", 0.1671, 0.1655, 0.5774], ["Ga", 0.3357, 0.5004, 0.5766], ["Ga", 0.4999, 0.8335, 0.5762], ["Ga", 0.5013, 0.3347, 0.5778], ["Ga", 0.6673, 0.6673, 0.5768], ["Ga", 0.8342, 0.0009, 0.5767], ["Ga", 0.667, 0.1662, 0.5768], ["Ga", 0.8338, 0.5003, 0.5769], ["Ga", 0.9999, 0.8334, 0.5766], ["Ga", 0.999, 0.3326, 0.5765], ["N", 0.0, 0.5, 0.5621], ["N", 0.1667, 0.8333, 0.5621], ["N", 0.0, 0.0, 0.5621], ["N", 0.1667, 0.3333, 0.5621], ["N", 0.3333, 0.6667, 0.5621], ["N", 0.3333, 0.1667, 0.5621], ["N", 0.5, 0.5, 0.5621], ["N", 0.6667, 0.8333, 0.5621], ["N", 0.5, 0.0, 0.5621], ["N", 0.6667, 0.3333, 0.5621], ["N", 0.8333, 0.6667, 0.5621], ["N", 0.8333, 0.1667, 0.5621], ["Ga", 0.0, 0.5, 0.5178], ["Ga", 0.1667, 0.8333, 0.5178], ["Ga", 0.0, 0.0, 0.5178], ["Ga", 0.1667, 0.3333, 0.5178], ["Ga", 0.3333, 0.6667, 0.5178], ["Ga", 0.3333, 0.1667, 0.5178], ["Ga", 0.5, 0.5, 0.5178], ["Ga", 0.6667, 0.8333, 0.5178], ["Ga", 0.5, 0.0, 0.5178], ["Ga", 0.6667, 0.3333, 0.5178], ["Ga", 0.8333, 0.6667, 0.5178], ["Ga", 0.8333, 0.1667, 0.5178], ["N", 0.1667, 0.6667, 0.5033], ["N", 0.3333, 1.0, 0.5033], ["N", 0.1667, 0.1667, 0.5033], ["N", 0.3333, 0.5, 0.5033], ["N", 0.5, 0.8333, 0.5033], ["N", 0.5, 0.3333, 0.5033], ["N", 0.6667, 0.6667, 0.5033], ["N", 0.8333, 1.0, 0.5033], ["N", 0.6667, 0.1667, 0.5033], ["N", 0.8333, 0.5, 0.5033], ["N", 0.0, 0.8333, 0.5033], ["N", 1.0, 0.3333, 0.5033], ["Ga", 0.1667, 0.6667, 0.459], ["Ga", 0.3333, 1.0, 0.459], ["Ga", 0.1667, 0.1667, 0.459], ["Ga", 0.3333, 0.5, 0.459], ["Ga", 0.5, 0.8333, 0.459], ["Ga", 0.5, 0.3333, 0.459], ["Ga", 0.6667, 0.6667, 0.459], ["Ga", 0.8333, 1.0, 0.459], ["Ga", 0.6667, 0.1667, 0.459], ["Ga", 0.8333, 0.5, 0.459], ["Ga", 0.0, 0.8333, 0.459], ["Ga", 1.0, 0.3333, 0.459], ["N", 0.0, 0.5, 0.4445], ["N", 0.1667, 0.8333, 0.4445], ["N", 0.0, 0.0, 0.4445], ["N", 0.1667, 0.3333, 0.4445], ["N", 0.3333, 0.6667, 0.4445], ["N", 0.3333, 0.1667, 0.4445], ["N", 0.5, 0.5, 0.4445], ["N", 0.6667, 0.8333, 0.4445], ["N", 0.5, 0.0, 0.4445], ["N", 0.6667, 0.3333, 0.4445], ["N", 0.8333, 0.6667, 0.4445], ["N", 0.8333, 0.1667, 0.4445], ["Ga", 0.0, 0.5, 0.4002], ["Ga", 0.1667, 0.8333, 0.4002], ["Ga", 0.0, 0.0, 0.4002], ["Ga", 0.1667, 0.3333, 0.4002], ["Ga", 0.3333, 0.6667, 0.4002], ["Ga", 0.3333, 0.1667, 0.4002], ["Ga", 0.5, 0.5, 0.4002], ["Ga", 0.6667, 0.8333, 0.4002], ["Ga", 0.5, 0.0, 0.4002], ["Ga", 0.6667, 0.3333, 0.4002], ["Ga", 0.8333, 0.6667, 0.4002], ["Ga", 0.8333, 0.1667, 0.4002], ["N", 0.1667, 0.6667, 0.3857], ["N", 0.3333, 1.0, 0.3857], ["N", 0.1667, 0.1667, 0.3857], ["N", 0.3333, 0.5, 0.3857], ["N", 0.5, 0.8333, 0.3857], ["N", 0.5, 0.3333, 0.3857], ["N", 0.6667, 0.6667, 0.3857], ["N", 0.8333, 1.0, 0.3857], ["N", 0.6667, 0.1667, 0.3857], ["N", 0.8333, 0.5, 0.3857], ["N", 0.0, 0.8333, 0.3857], ["N", 1.0, 0.3333, 0.3857], ["H", 0.3333, 1.0, 0.3626], ["H", 0.1667, 0.1667, 0.3626], ["H", 0.3333, 0.5, 0.3626], ["H", 0.5, 0.8333, 0.3626], ["H", 0.6667, 0.6667, 0.3626], ["H", 0.6667, 0.1667, 0.3626], ["H", 0.8333, 0.5, 0.3626], ["H", 0.0, 0.8333, 0.3626], ["H", 1.0, 0.3333, 0.3626], ["Ga", 0.9914, 0.4935, 0.0004], ["Ga", 0.1599, 0.83, 0.9968], ["Ga", 0.9992, 0.9975, 0.9966], ["Ga", 0.1636, 0.3325, 0.0012], ["Ga", 0.3288, 0.6667, 0.003], ["Ga", 0.3263, 0.167, 0.9992], ["Ga", 0.5025, 0.496, 0.9981], ["Ga", 0.6633, 0.8268, 0.9998], ["Ga", 0.4999, 0.0019, 0.0069], ["Ga", 0.6627, 0.3311, 0.0013], ["Ga", 0.8346, 0.6759, 0.0019], ["Ga", 0.8325, 0.1632, 0.9982], ["N", 0.1594, 0.6638, 0.0139], ["N", 0.33, 0.9985, 0.0129], ["N", 0.1617, 0.1639, 0.015], ["N", 0.3371, 0.5023, 0.0135], ["N", 0.5016, 0.8347, 0.0156], ["N", 0.4954, 0.33, 0.0148], ["N", 0.6589, 0.663, 0.0153], ["N", 0.83, 0.9949, 0.0124], ["N", 0.6692, 0.1666, 0.0154], ["N", 0.8264, 0.5027, 0.0147], ["N", 0.0044, 0.8388, 0.0156], ["N", 0.9944, 0.3282, 0.0153], ["Ga", 0.1643, 0.6666, 0.0584], ["Ga", 0.3304, 0.9997, 0.0585], ["Ga", 0.1652, 0.1655, 0.0584], ["Ga", 0.3346, 0.4995, 0.0583], ["Ga", 0.5013, 0.8328, 0.0599], ["Ga", 0.4991, 0.3333, 0.0586], ["Ga", 0.6652, 0.6657, 0.059], ["Ga", 0.834, 0.9996, 0.0576], ["Ga", 0.6692, 0.1683, 0.0596], ["Ga", 0.8325, 0.501, 0.0587], ["Ga", 0.0012, 0.8352, 0.0587], ["Ga", 0.9992, 0.3324, 0.0588], ["N", 0.0, 0.5, 0.0733], ["N", 0.1667, 0.8333, 0.0733], ["N", 0.0, 0.0, 0.0733], ["N", 0.1667, 0.3333, 0.0733], ["N", 0.3333, 0.6667, 0.0733], ["N", 0.3333, 0.1667, 0.0733], ["N", 0.5, 0.5, 0.0733], ["N", 0.6667, 0.8333, 0.0733], ["N", 0.5, 0.0, 0.0733], ["N", 0.6667, 0.3333, 0.0733], ["N", 0.8333, 0.6667, 0.0733], ["N", 0.8333, 0.1667, 0.0733], ["Ga", 0.0, 0.5, 0.1176], ["Ga", 0.1667, 0.8333, 0.1176], ["Ga", 0.0, 0.0, 0.1176], ["Ga", 0.1667, 0.3333, 0.1176], ["Ga", 0.3333, 0.6667, 0.1176], ["Ga", 0.3333, 0.1667, 0.1176], ["Ga", 0.5, 0.5, 0.1176], ["Ga", 0.6667, 0.8333, 0.1176], ["Ga", 0.5, 0.0, 0.1176], ["Ga", 0.6667, 0.3333, 0.1176], ["Ga", 0.8333, 0.6667, 0.1176], ["Ga", 0.8333, 0.1667, 0.1176], ["N", 0.1667, 0.6667, 0.1321], ["N", 0.3333, 1.0, 0.1321], ["N", 0.1667, 0.1667, 0.1321], ["N", 0.3333, 0.5, 0.1321], ["N", 0.5, 0.8333, 0.1321], ["N", 0.5, 0.3333, 0.1321], ["N", 0.6667, 0.6667, 0.1321], ["N", 0.8333, 1.0, 0.1321], ["N", 0.6667, 0.1667, 0.1321], ["N", 0.8333, 0.5, 0.1321], ["N", 0.0, 0.8333, 0.1321], ["N", 1.0, 0.3333, 0.1321], ["Ga", 0.1667, 0.6667, 0.1765], ["Ga", 0.3333, 1.0, 0.1765], ["Ga", 0.1667, 0.1667, 0.1765], ["Ga", 0.3333, 0.5, 0.1765], ["Ga", 0.5, 0.8333, 0.1765], ["Ga", 0.5, 0.3333, 0.1765], ["Ga", 0.6667, 0.6667, 0.1765], ["Ga", 0.8333, 1.0, 0.1765], ["Ga", 0.6667, 0.1667, 0.1765], ["Ga", 0.8333, 0.5, 0.1765], ["Ga", 0.0, 0.8333, 0.1765], ["Ga", 1.0, 0.3333, 0.1765], ["N", 0.0, 0.5, 0.191], ["N", 0.1667, 0.8333, 0.191], ["N", 0.0, 0.0, 0.191], ["N", 0.1667, 0.3333, 0.191], ["N", 0.3333, 0.6667, 0.191], ["N", 0.3333, 0.1667, 0.191], ["N", 0.5, 0.5, 0.191], ["N", 0.6667, 0.8333, 0.191], ["N", 0.5, 0.0, 0.191], ["N", 0.6667, 0.3333, 0.191], ["N", 0.8333, 0.6667, 0.191], ["N", 0.8333, 0.1667, 0.191], ["Ga", 0.0, 0.5, 0.2353], ["Ga", 0.1667, 0.8333, 0.2353], ["Ga", 0.0, 0.0, 0.2353], ["Ga", 0.1667, 0.3333, 0.2353], ["Ga", 0.3333, 0.6667, 0.2353], ["Ga", 0.3333, 0.1667, 0.2353], ["Ga", 0.5, 0.5, 0.2353], ["Ga", 0.6667, 0.8333, 0.2353], ["Ga", 0.5, 0.0, 0.2353], ["Ga", 0.6667, 0.3333, 0.2353], ["Ga", 0.8333, 0.6667, 0.2353], ["Ga", 0.8333, 0.1667, 0.2353], ["N", 0.1667, 0.6667, 0.2498], ["N", 0.3333, 1.0, 0.2498], ["N", 0.1667, 0.1667, 0.2498], ["N", 0.3333, 0.5, 0.2498], ["N", 0.5, 0.8333, 0.2498], ["N", 0.5, 0.3333, 0.2498], ["N", 0.6667, 0.6667, 0.2498], ["N", 0.8333, 1.0, 0.2498], ["N", 0.6667, 0.1667, 0.2498], ["N", 0.8333, 0.5, 0.2498], ["N", 0.0, 0.8333, 0.2498], ["N", 1.0, 0.3333, 0.2498], ["H", 0.3333, 1.0, 0.2729], ["H", 0.1667, 0.1667, 0.2729], ["H", 0.3333, 0.5, 0.2729], ["H", 0.5, 0.8333, 0.2729], ["H", 0.6667, 0.6667, 0.2729], ["H", 0.6667, 0.1667, 0.2729], ["H", 0.8333, 0.5, 0.2729], ["H", 0.0, 0.8333, 0.2729], ["H", 1.0, 0.3333, 0.2729], ["O", 0.989, 0.7312, 0.7359], ["O", 0.5292, 0.0126, 0.8517], ["Hf", 0.2721, 0.5954, 0.7563], ["Hf", 0.4936, 0.8545, 0.6999], ["O", 0.4426, 0.5633, 0.7579], ["Hf", 0.2986, 0.1764, 0.8677], ["O", 0.9339, 0.4172, 0.9014], ["O", 0.9956, 0.5031, 0.8501], ["O", 0.909, 0.1758, 0.8433], ["O", 0.6225, 0.2725, 0.9611], ["O", 0.1644, 0.475, 0.7205], ["O", 0.3444, 0.738, 0.964], ["O", 0.4373, 0.1501, 0.8986], ["O", 0.6537, 0.8627, 0.6746], ["P", 0.1758, 0.4948, 0.6865], ["O", 0.0489, 0.5015, 0.6751], ["O", 0.8385, 0.1539, 0.678], ["O", 0.5692, 0.5682, 0.6804], ["O", 0.0127, 0.0295, 0.7332], ["O", 0.9703, 0.0881, 0.7972], ["P", 0.1568, 0.828, 0.8544], ["Hf", 0.7959, 0.3088, 0.9348], ["O", 0.3963, 0.6686, 0.9146], ["Hf", 0.3693, 0.509, 0.8831], ["Hf", 0.4898, 0.296, 0.9319], ["O", 0.1776, 0.3975, 0.9001], ["O", 0.6824, 0.3813, 0.9061], ["O", 0.0892, 0.7623, 0.8239], ["Hf", 0.358, 0.4837, 0.8104], ["O", 0.7365, 0.3733, 0.8477], ["Hf", 0.7832, 0.02, 0.9165], ["O", 0.1634, 0.342, 0.9611], ["O", 0.1321, 0.8416, 0.9567], ["O", 0.4963, 0.9146, 0.9243], ["O", 0.7485, 0.7781, 0.7154], ["Hf", 0.8344, 0.0006, 0.7059], ["Hf", 0.0464, 0.1917, 0.759], ["O", 0.0695, 0.5679, 0.7779], ["O", 0.5853, 0.6055, 0.8926], ["O", 0.3842, 0.3939, 0.8496], ["P", 0.3902, 0.1682, 0.7121], ["O", 0.8652, 0.6454, 0.9175], ["Hf", 0.6013, 0.1978, 0.8701], ["Hf", 0.1469, 0.6093, 0.8208], ["O", 0.266, 0.0304, 0.7229], ["O", 0.5791, 0.6111, 0.8184], ["Hf", 0.5255, 0.4462, 0.7542], ["O", 0.712, 0.486, 0.783], ["Hf", 0.1509, 0.2194, 0.9289], ["O", 0.6533, 0.0035, 0.7217], ["O", 0.1984, 0.4651, 0.8424], ["O", 0.2445, 0.9831, 0.852], ["Hf", 0.7054, 0.6623, 0.9311], ["Hf", 0.023, 0.8741, 0.9264], ["Hf", 0.6782, 0.7404, 0.8544], ["O", 0.6957, 0.5394, 0.7244], ["P", 0.9627, 0.0781, 0.8322], ["O", 0.3233, 0.1948, 0.9583], ["Hf", 0.6138, 0.439, 0.8247], ["O", 0.4602, 0.9725, 0.6745], ["O", 0.5934, 0.788, 0.9542], ["O", 0.1534, 0.0547, 0.9037], ["O", 0.8978, 0.1824, 0.7354], ["O", 0.022, 0.0343, 0.9551], ["O", 0.3827, 0.2886, 0.7293], ["O", 0.9725, 0.9738, 0.6773], ["O", 0.314, 0.6348, 0.6767], ["O", 0.4434, 0.3639, 0.7939], ["Hf", 0.8923, 0.5537, 0.7572], ["O", 0.4584, 0.6868, 0.8553], ["O", 0.5295, 0.1809, 0.7216], ["O", 0.3277, 0.6512, 0.8001], ["O", 0.8302, 0.8612, 0.9135], ["O", 0.8632, 0.9243, 0.8402], ["O", 0.4758, 0.2369, 0.8425], ["O", 0.3616, 0.7653, 0.7342], ["O", 0.6634, 0.8932, 0.8811], ["O", 0.9283, 0.4419, 0.9627], ["O", 0.8314, 0.6689, 0.6773], ["O", 0.5526, 0.4942, 0.9564], ["Hf", 0.7332, 0.2225, 0.7096], ["P", 0.7089, 0.6413, 0.6985], ["O", 0.1414, 0.8382, 0.6754], ["O", 0.2549, 0.7627, 0.8594], ["O", 0.8332, 0.7608, 0.9664], ["Hf", 0.8638, 0.5372, 0.8786], ["Hf", 0.0217, 0.346, 0.8715], ["Hf", 0.0676, 0.8931, 0.7085], ["O", 0.3752, 0.1908, 0.6784], ["O", 0.7183, 0.1524, 0.9004], ["O", 0.7931, 0.1332, 0.9566], ["O", 0.0495, 0.774, 0.8803], ["Hf", 0.4667, 0.8525, 0.8764], ["O", 0.7144, 0.3198, 0.6753], ["O", 0.1941, 0.3757, 0.7782], ["O", 0.3533, 0.3286, 0.9056], ["P", 0.4553, 0.7757, 0.9401], ["O", 0.1835, 0.3688, 0.6743], ["O", 0.8395, 0.3909, 0.7345], ["O", 0.9676, 0.1665, 0.9043], ["O", 0.1121, 0.1395, 0.8451], ["O", 0.7631, 0.6135, 0.8525]]}, "definitions": "The barrier for holes is the channel's valence edge less the insulator's, and that for electrons is the insulator's conduction edge less the channel's. By our own rule, the glass's valence edge passes over one filled level for every 20 anions, which in oxides usually puts it 0.2 to 0.7 eV under the highest, and with nitrogen can put it further. Its conduction edge passes over up to as many empty levels that are spread over fewer than ten atoms.", "run_times": ["r²SCAN and HSE06 on the channel's crystal (4 atoms): 11 s on 16 vCPUs (Intel Xeon).", "melt, quench and vibrations of the glass with PET-MAD, 6 runs (93 atoms): 1,009 to 1,897 s each on 4 vCPUs (AMD EPYC, Intel Xeon).", "r²SCAN relaxation of the glass in the DFT code, 6 runs (93 atoms): 113 to 845 s each on 16 vCPUs (AMD EPYC).", "levels of the glass in the DFT code, once with HSE06 and twice with dielectric-dependent PBE0, 6 runs (93 atoms): 370 to 1,429 s each on 16 vCPUs (AMD EPYC, Intel Xeon).", "melt and quench of the insulator on the channel with PET-MAD, 10 runs (270 atoms): 694 to 1,457 s each on 16 vCPUs (AMD EPYC, Intel Xeon).", "r²SCAN relaxation of the stack in the DFT code, 10 runs (360 atoms): 513 to 949 s each on 16 vCPUs (Intel Xeon)."]}